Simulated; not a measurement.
{"formula": "CaLaTi2O6", "space_group": "Pc", "property": "magnetic ordering temperature, exchange couplings and magnons", "method": {"name": "r²SCAN+U (U = 1.4 eV on Ti) fit to collinear orders' energies, with a classical Monte Carlo", "program": "The DFT code and UppASD 6.0.2", "known_error": "On oxides and fluorides with a U it was mostly too low, and came within a quarter of the measured ordering temperature for 7 of 9 in our first test but only 1 of 11 in a second, where it gave 0.1 to 2 times the measured one, and it was far too high for a ferromagnetic iodide."}, "notes": ["The couplings are from the energies of collinear orders, with the relaxed crystal held. 21 runs were made, in cells of up to 40 atoms. The k-meshes have 36 to 72 points.", "The Curie–Weiss temperature is much rougher than an ordering temperature, and can have the wrong sign where couplings compete.", "A coupling's neighbours are the number of such pairs that an atom of its first site has, on average.", "With the same couplings, quantum spins S would have mean-field and Curie–Weiss temperatures (S + 1)/S times as large as these classical ones.", "With a U the couplings and magnons may still be too strong. Classical spins order too low, which can hide that in the temperature.", "An element's sites are numbered as they come in the structure.", "The remaining notes are on the crystal's structure and ground state.", "r²SCAN+U can choose the wrong magnetic order, or give one to a crystal that really has none.", "A U can give moments to a compound with one d electron that really has none, as it does the metal SrVO₃, and VO₂, whose ions really pair.", "With a U, an order of the d orbitals can distort a crystal far more than it really does."], "caution": "Some of these results are doubtful; see the notes after them.", "structure": {"cell": {"a": 5.499, "b": 5.527, "c": 9.522, "beta": 124.73}, "sites": [["Ca", "2a", 0, 0.2049, 0], ["La", "2a", 0.486, 0.2846, 0.4988], ["Ti", "2a", 0.2418, 0.2485, 0.7501], ["Ti", "2a", 0.7395, 0.2521, 0.2486], ["O", "2a", 0.0725, 0.0338, 0.2879], ["O", "2a", 0.3991, 0.4657, 0.2066], ["O", "2a", 0.4877, 0.0342, 0.7102], ["O", "2a", 0.5664, 0.2641, 0.9936], ["O", "2a", 0.9254, 0.229, 0.5045], ["O", "2a", 0.9919, 0.458, 0.792]], "relaxed_in": "r²SCAN+U (U = 1.4 eV on Ti)", "starting_structure": "a guess, made by putting other elements into another crystal's structure, and relaxing or resizing it with learned potentials"}, "values": {"curie_temperature_K": 15, "mean_field_temperature_K": 21, "curie_weiss_temperature_K": 21, "model_keeps_the_order": true, "magnon_bandwidth_meV": 20, "spin_wave_stiffness_meV_Å2": 46, "exchange_stiffness_pJ_per_m": 0.16, "mean_spins_with_what_they_induce_μB": {"Ti2": 1.0}, "chief_couplings": [{"pair": "Ti2–Ti2", "distance_Å": 5.5, "neighbours": 2, "J_meV": 0.23}, {"pair": "Ti2–Ti2", "distance_Å": 5.5, "neighbours": 2, "J_meV": 0.14}, {"pair": "Ti2–Ti2", "distance_Å": 5.52, "neighbours": 2, "J_meV": 1.0}, {"pair": "Ti2–Ti2", "distance_Å": 5.52, "neighbours": 2, "J_meV": 0.61}, {"pair": "Ti2–Ti2", "distance_Å": 5.52, "neighbours": 2, "J_meV": 0.22}, {"pair": "Ti2–Ti2", "distance_Å": 5.55, "neighbours": 2, "J_meV": 0.62}, {"pair": "Ti2–Ti2", "distance_Å": 7.8, "neighbours": 2, "J_meV": -0.16}]}, "ground_state": {"method": "r²SCAN+U", "program": "dft", "energy_above_hull_meV_per_atom": 0, "magnetic_order": "ferromagnetic"}, "notes_on_the_results": {"notes": ["They are fitted to E = −Σ J e·e over pairs of unit vectors, so a positive J favours parallel spins. There are 7 couplings, out to 7.8 Å, which take in those of longer bonds. The fit has no separate term for one bond within that reach, at 7.80 Å, so its coupling is either missing or taken in by others. The fit misses the energies by 0.13 meV per spin, where those energies span 5.0 meV per spin. So large a misfit could hide weak couplings that matter, so the results are rough.", "All of one atom's couplings add up to: Ti2 +5.31 meV.", "In the model this order is stable against every small turn, so no spiral, canting or other order lies lower.", "The magnons are from linear spin-wave theory without anisotropy. Their stiffness is the geometric mean of three principal values that run from 29 to 82 meV Å².", "The remaining notes are on the crystal's structure and ground state.", "The crystal's relaxation began in space group Pmn2_1 with 20 atoms in the primitive cell, and didn't keep that symmetry."]}, "run_times": {"this_property": ["r²SCAN+U single point, 21 runs (spin-polarised): from 18 s (20 atoms, 72 k-points) to 1.7 min (40 atoms, 48 k-points) on 16 vCPUs, summing to 19 min.", "UppASD, classical Heisenberg Monte Carlo temperature scan with the model's ground state and spin waves (2 spins and 14 couplings per cell, supercells of some thousands of spins): 15 s on 16 vCPUs (Intel Xeon).", "Together these used 5.0 vCPU-hours."]}}